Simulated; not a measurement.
{"formula": "GaAl3P4", "space_group": "P-43m", "property": "point defect", "of": {"defect": "V on Ga's site"}, "method": {"name": "HSE06 supercell at one k-point, with the atoms relaxed from where r²SCAN left them after a search in PBEsol, and corrected for its size, with r²SCAN's changes of energy in a larger supercell of 96 atoms", "program": "VASP 6.6.1, with our DFT code for the band gap and the permittivities, and pydefect 0.10.1 for the correction", "known_error": "Twelve levels of V to Ni in five semiconductors, none an oxide or halide, lay 0.2 eV too near the valence band on average and up to 0.75; those tests had no larger supercell and no relaxation in the hybrid."}, "notes": ["Where V has a partly filled d or f shell, its levels are less sure, since its starting structures and spins are r²SCAN's, and a hybrid too can misplace such a shell.", "Only the nearest neighbours are listed, so longer bonds may be left out.", "The remaining notes are on the crystal's structure and ground state.", "The gap in r²SCAN is typically 20 to 30% too narrow, by our tests."], "caution": "Some of these results are doubtful; see the notes after them.", "structure": {"cell": {"a": 5.474}, "sites": [["Ga", "1a", 0, 0, 0], ["Al", "3c", 0, 0.5, 0.5], ["P", "4e", 0.2502, 0.2502, 0.2502]], "relaxed_in": "r²SCAN", "starting_structure": "an ordered model of a disordered alloy, made by putting other elements into a structure from the Materials Project or the Crystallography Open Database and relaxing it with the learned potential PET-OMat"}, "values": {"host_band_gap_eV": 2.31, "stable_charges": [1, 0, -1], "transition_levels": [{"charges": "+1/0", "above_valence_band_eV": 0.01, "below_conduction_band_eV": 2.3}, {"charges": "0/-1", "above_valence_band_eV": 1.91, "below_conduction_band_eV": 0.4}], "capture_of_a_carrier": {"charge_before": -1, "captures": "hole", "zero_phonon_line_eV": 1.91, "relaxation_energy_eV": 0.19, "mean_phonon_energy_meV": 43, "huang_rhys_factor": 4.5, "classical_barrier_to_nonradiative_capture_eV": 3.8, "emission_peak_if_radiative_eV": 1.72, "emission_width_at_300_K_eV": 0.26}}, "ground_state": {"method": "r²SCAN", "program": "our DFT code", "energy_above_hull_meV_per_atom": 3, "magnetic_order": "none"}, "notes_on_the_results": {"notes": ["Charges from +2 to −2 were calculated, in a supercell of 48 atoms whose images lie 9.5 Å apart. There, at one mean-value k-point, away from Γ, VASP relaxed 21 defect structures with PBEsol, and then, with r²SCAN, the best at each charge that the defect held. A relaxation stops, often at its first step in the second functional, once it is predicted to gain under 4 meV more in the first or 8 meV in the second, and that gain is counted. One that runs out of steps may have up to 50 meV left. The size correction (after Kumagai and Oba) uses a static permittivity of 10.0.", "VASP then relaxed the perfect cell and five of the defect's structures in HSE06, on the same lattice. The perfect cell's atoms hardly moved. The valence-band top is the perfect cell's highest level, moved by r²SCAN's step from its k-point to the true top, and the gap of 2.3 eV is HSE06's by our DFT code.", "With r²SCAN, VASP also relaxed the states that are stable or nearly so in a larger supercell, of 96 atoms whose images lie 13.4 Å apart, and corrected them likewise. That changed their energies by −0.12 eV at +2, −0.06 eV at +1, −0.02 eV at 0 and −0.04 eV at −1. HSE06 wasn't run in that cell, and its energies at those charges are given the same changes.", "As the Fermi level rises through the gap, the defect's charge goes from +1 to 0, then −1. (+1/0) lies 0.01 eV above the valence-band top and 2.30 eV below the conduction-band bottom. (0/−1) lies 1.91 eV above the valence-band top and 0.40 eV below the conduction-band bottom.", "Counting from the valence-band top, the study from r²SCAN's energies, in the same gap, has (+1/0) at 0.34 eV; (0/−1) at 2.05 eV.", "At a charge of +1, with one unpaired electron and 83% of the atoms' spin on one V, it has 4 P at 2.34 Å, where Ga had 4 P at 2.37 Å. At a charge of 0, with two unpaired electrons and 90% of the atoms' spin on one V, it has 4 P at 2.40 Å, where Ga had 4 P at 2.37 Å. At a charge of −1, with three unpaired electrons and 92% of the atoms' spin on one V, it has 4 P at 2.44 Å, where Ga had 4 P at 2.37 Å.", "The defect's own relaxation in HSE06 gained 0.01 eV at +2, 0.00 eV at +1, 0.00 eV at 0, 0.01 eV at −1 and 0.01 eV at −2.", "At a charge of −1 the defect can capture a hole from the valence-band top, which frees 1.91 eV. The atoms then move, by 1.4 amu^½ Å in mass-weighted distance, and give 0.19 eV to phonons, so the emission peaks at 1.72 eV. Of that relaxation, 0.05 eV is the correction for the cell's size, mostly for the ions' polarisation beyond it. The motion and its forces are only those within the cell. By the forces that set off that motion, the phonons' mean energy is 43 meV, and so the Huang–Rhys factor is 4.5. That makes the band 0.21 eV wide at half its height in the cold, and 0.26 eV at 300 K. The two states' parabolas cross 3.8 eV up, which is the classical barrier to capture without light. Any error in HSE06's gap passes into these energies. Stiff modes rule the phonons' mean energy, so the Huang–Rhys factor is a lower bound. This isn't the light of a transition within V's own d or f shells, which wasn't calculated. In our one test, HSE06 put the emission of C in GaN 0.6 eV too low.", "The level (+1/0) lies so near the valence-band top that the charge +1 may not be stable."]}, "run_times": {"this_property": ["Our DFT code, r²SCAN single point (8 atoms, 54 k-points): 3 s on 4 vCPUs (AMD EPYC 9R45).", "Our DFT code, HSE06 single point with band energies (8 atoms, 54 k-points, bands at 1 k-point): 11 s on 16 vCPUs (AMD EPYC).", "Our DFT code, r²SCAN single point with band energies (8 atoms, 108 k-points, bands at 4 k-points): 4 s on 4 vCPUs (AMD EPYC).", "Our DFT code, r²SCAN DFPT Γ-point phonons, permittivity and Born charges with their ground state (8 atoms, 5×5×5 k-mesh, 5×5×5 k-mesh for the density and further k-points of its own for the field's response): 39 s on 4 vCPUs (Intel Xeon 6975P-C).", "pydefect, finite-size charge corrections, 27 runs: 2 to 3 s each on 4 vCPUs, summing to 57 s.", "Its runs, timed or not, include those on the perfect crystal, and the semilocal search for the defect's structures."]}}